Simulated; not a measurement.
{"formula": "NaBa2IO6", "space_group": "Fm-3m", "property": "large polarons", "method": {"name": "r²SCAN, by Fröhlich's model and Feynman's solution of it, from the band masses, the Born charges and the vibrations at Γ", "program": "dft", "known_error": "In our tests on six simple semiconductors and halides, the electrons' coupling lay within 20% of the value that follows from measurements in five (listed by Devreese, arXiv:cond-mat/0004497) and was half of it in CuCl (whose measured phonon we took from memory), and holes, edges of d or f bands and compounds of Pb, Bi or Po weren't tested."}, "notes": ["Spin–orbit coupling is left out. Where an edge is made of the levels of I, other than s levels, it can change that carrier's mass severalfold, and the other values change with the mass.", "Masses are in electron masses, at the polar phonons' energy from each band edge, and α is the Fröhlich coupling. The model leaves out short-range forces, which can trap a carrier whatever its α.", "The remaining notes are on the crystal's structure and ground state.", "The gap in r²SCAN is typically 20 to 30% too narrow, by our tests."], "caution": "Some of these results are doubtful; see the notes after them.", "structure": {"cell": {"a": 8.344}, "sites": [["Na", "4a", 0, 0, 0], ["Ba", "8c", 0.25, 0.25, 0.25], ["I", "4b", 0.5, 0.5, 0.5], ["O", "24e", 0.2744, 0, 0]], "relaxed_in": "r²SCAN", "starting_structure": "a calculated one from the Materials Project"}, "values": {"electron_frohlich_coupling": 2.82, "electron_polaron_binding_meV": 132, "electron_polaron_mass_m_e": 0.92, "hole_frohlich_coupling": 6.36, "hole_polaron_binding_meV": null, "hole_polaron_mass_m_e": null, "mean_longitudinal_polar_phonon_meV": 45}, "ground_state": {"method": "r²SCAN", "program": "dft", "energy_above_hull_meV_per_atom": 0, "magnetic_order": "none"}, "notes_on_the_results": {"notes": ["ε∞ is 3.39 and ε₀ is 12.6, and 1/ε∞ − 1/ε₀, as a mean over directions, is 0.216. The longitudinal polar modes that screen most lie between 20 and 91 meV. One mean stands for them only roughly.", "Electrons, at Γ: the conductivity mass is 0.52, and α uses ⟨√m⟩² = 0.52. Summed over the polar modes, α is 2.82, and with a mean phonon of 45 meV the length √(ħ/2mω) is 12.8 Å. The polaron is bound by 132 meV, and its mass is 0.92.", "Holes, at Γ: the conductivity mass is 2.6, and α uses ⟨√m⟩² = 2.6, over 3 bands. Summed over the polar modes, α is 6.36, and with a mean phonon of 45 meV the length √(ħ/2mω) is 5.7 Å. The polaron is bound by 325 meV, and its mass is 30. The bands' mixing, which is left out, would make the polaron heavier. By direction and band, the masses run from about 1.3 to 18 or more, so one mass stands for them only roughly. The polaron's binding and mass count as no value, since so strongly coupled a carrier may well trap itself and hop, which a large polaron's model doesn't describe."]}, "run_times": {"this_property": ["r²SCAN DFPT Γ-point phonons, permittivity and Born charges with their ground state (10 atoms, 4×4×4 k-mesh, further k-points of its own for the field's response): 32 s on 4 vCPUs (AMD EPYC).", "r²SCAN single point with band energies (10 atoms, 4×4×4 k-mesh, bands at 49 k-points): 8 s on 4 vCPUs (AMD EPYC).", "Together these used 2.7 vCPU-minutes."]}}